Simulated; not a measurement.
{"formula": "Ca2PdCu3Ga4", "space_group": "P-4m2", "property": "plasma frequency and Fermi velocity", "method": {"name": "r²SCAN", "program": "The DFT code and BoltzTraP2 26.3.1", "known_error": "In our tests on 28 metals, its plasma frequencies missed the measured ones by 13% in the median and were mostly too high, most of all in the magnets Fe and FeSn, at 1.7 and 2.6 times the measured."}, "notes": ["BoltzTraP2 interpolated the bands from 1887 irreducible k-points. The sums over the Fermi surface are at 300 K, without spin–orbit coupling. The plasma frequency is Drude's, unscreened. All electrons are taken to have one mean free path λ, which isn't calculated. Correlations that make electrons heavier are left out."], "values": {"plasma_frequency_eV": 5.85, "rms_fermi_velocity_1e5_m_per_s": 7.54, "resistivity_times_mean_free_path_1e-16_ohm_m2": 11.4, "lowest_plasma_frequency_eV": 4.14, "highest_plasma_frequency_eV": 6.53, "resistivity_times_mean_free_path_along_best_axis_1e-16_ohm_m2": 8.95, "resistivity_times_mean_free_path_along_worst_axis_1e-16_ohm_m2": 24.8}, "structure": {"cell": {"a": 4.12, "c": 10.426}, "sites": [["Ca", "2g", 0, 0.5, 0.2546], ["Pd", "1a", 0, 0, 0], ["Cu", "1b", 0.5, 0.5, 0], ["Cu", "2g", 0, 0.5, 0.6336], ["Ga", "1c", 0.5, 0.5, 0.5], ["Ga", "1d", 0, 0, 0.5], ["Ga", "2g", 0, 0.5, 0.8672]], "relaxed_in": "r²SCAN", "starting_structure": "a calculated one from the Alexandria database"}, "ground_state": {"method": "r²SCAN", "program": "dft", "energy_above_hull_meV_per_atom": 25, "magnetic_order": "none"}, "notes_on_the_results": {"notes": ["The plasma frequency is 6.53 eV in the ab plane and 4.14 along c, with a root mean square of 5.85. On their own k-mesh, these sums have 0.41 states per eV and atom at the Fermi level.", "The resistivity times λ is 8.95 × 10⁻¹⁶ Ω m² in the ab plane and 24.8 along c, with a harmonic mean of 11.4."]}, "run_times": {"this_property": ["r²SCAN single point with band energies (10 atoms, 256 k-points, bands at 50 k-points): 28 s on 4 vCPUs (AMD EPYC).", "r²SCAN single point with band energies, 9 runs (10 atoms, 256 k-points): from 14 s (bands at 126 k-points) to 1.8 min (bands at 943 k-points) on 16 vCPUs, summing to 5.7 min.", "BoltzTraP2, band interpolation and Boltzmann transport, 5 runs (10 atoms, 8 bands): from 8 s (50 irreducible k-points) to 39 s (1,887 irreducible k-points) on 4 vCPUs (AMD EPYC), summing to 90 s.", "Together these used 99 vCPU-minutes."]}}